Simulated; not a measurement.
{"formula": "Sc4NiAl", "space_group": "F-43m", "property": "plasma frequency and Fermi velocity", "method": {"name": "r²SCAN", "program": "The DFT code and BoltzTraP2 26.3.1", "known_error": "In our tests on 28 metals, its plasma frequencies missed the measured ones by 13% in the median and were mostly too high, most of all in the magnets Fe and FeSn, at 1.7 and 2.6 times the measured."}, "notes": ["BoltzTraP2 interpolated the bands from 120 irreducible k-points. The sums over the Fermi surface are at 300 K, without spin–orbit coupling. The plasma frequency is Drude's, unscreened. All electrons are taken to have one mean free path λ, which isn't calculated. Correlations that make electrons heavier are left out.", "These are the figures of the magnetic order that is given, and can change much with that order."], "caution": "The crystal's structure or ground state is in some doubt; see the notes after the results.", "values": {"plasma_frequency_eV": 1.02, "rms_fermi_velocity_1e5_m_per_s": 0.99, "resistivity_times_mean_free_path_1e-16_ohm_m2": 54.4, "spin_polarisation_of_current_percent": 0}, "structure": {"cell": {"a": 12.474}, "sites": [["Sc", "16e", 0.1017, 0.1017, 0.1017], ["Sc", "24f", 0.3124, 0, 0], ["Sc", "24g", 0.5595, 0.25, 0.25], ["Ni", "16e", 0.8935, 0.8935, 0.8935], ["Al", "16e", 0.3302, 0.3302, 0.3302]], "relaxed_in": "r²SCAN", "starting_structure": "a calculated one from the Alexandria database"}, "ground_state": {"method": "r²SCAN", "program": "dft", "energy_above_hull_meV_per_atom": 0, "magnetic_order": "ferromagnetic"}, "notes_on_the_results": {"notes": ["The mean plasma frequency is 0.72 eV for the majority spin and 0.72 eV for the minority spin, which add in squares. In these sums the two spins have 0.41 and 0.41 states per eV and atom, with root-mean-square velocities of 0.99 and 0.99 × 10⁵ m/s. With one relaxation time, the current's spin polarisation is 0%.", "The remaining notes are on the crystal's structure and ground state.", "DFT often gives a metal weak moments that the real one lacks, so this one's may not be real."]}, "run_times": {"this_property": ["r²SCAN single point with band energies, 7 runs (24 atoms, 6×6×6 k-mesh, spin-polarised): from 37 s (bands at 16 k-points) to 3.9 min (bands at 320 k-points) on 16 vCPUs (AMD EPYC), summing to 16 min.", "BoltzTraP2, band interpolation and Boltzmann transport, 4 runs (24 atoms): from 5 s (29 bands, 16 irreducible k-points) to 6 s (28 bands, 120 irreducible k-points) on 4 vCPUs (AMD EPYC), summing to 22 s.", "Together these used 4.2 vCPU-hours."]}}